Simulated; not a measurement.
{"formula": "BaO", "space_group": "Fm-3m", "property": "lattice thermal conductivity", "of": {"temperature_K": 600}, "method": {"name": "the phonons' Boltzmann equation with three-phonon, four-phonon and isotope scattering, and wave-like tunnelling between branches, on forces from r²SCAN", "program": "The DFT code, phono3py 4.13 and FourPhonon 1.3, with our own scripts for the force constants", "known_error": "In our tests near 300 K, some in PBEsol, crystals that were too anharmonic for this method or had imaginary modes came out at 0.3 to 4 times the measured value."}, "notes": ["Wavevectors q are in the reciprocal axes of the conventional cell.", "The remaining notes are on the crystal's structure and ground state.", "The gap in r²SCAN is typically 20 to 30% too narrow, by our tests."], "caution": "Some of these results are doubtful; see the notes after them.", "values": {"conductivity_W_per_m_K": null}, "structure": {"cell": {"a": 5.544}, "sites": [["Ba", "4a", 0, 0, 0], ["O", "4b", 0.5, 0.5, 0.5]], "relaxed_in": "r²SCAN", "starting_structure": "a measured one from the Crystallography Open Database"}, "ground_state": {"method": "r²SCAN", "program": "dft", "energy_above_hull_meV_per_atom": 0, "magnetic_order": "none"}, "notes_on_the_results": {"notes": ["The conductivity isn't settled, since at 600 K the calculated widths of its phonons are on average 24.6% of their frequencies, counting none as over 100%, and we trust this perturbation theory only up to 8%. Without four-phonon scattering, whose calculated rates are unsure once they are so high, the mean width would be 15.4%. The fitted force constants give no imaginary phonon.", "The solution itself came to 1.62 W/(m K), as a mean over directions. That and the figures below may be far off, and count as no values. In our tests, crystals that were too anharmonic mostly came out at 0.4 to 0.9 times their measured conductivities, but CuI at 4 times. The force constants were fitted to the forces in 72 randomly displaced supercells, with Born charges found by perturbation theory with r²SCAN.", "The heat capacity is 1.91 MJ/(m³ K). In displacements as large as classical thermal motion's, the cubic forces are 28% of the harmonic ones. The strongest bonds set that figure, which says little of a loosely held atom. Over all the modes, most of which carry little heat, the phonons' widths are on average 24.6% of their frequencies, and would be 15.4% without four-phonon scattering. Four-phonon collisions make 32% of the scattering of those that carry the heat.", "Half of the heat is carried by phonons below 73 cm⁻¹, and nine tenths below 310, in a spectrum that reaches 404. Half is carried by free paths of over 1.9 nm, in modes that hold 6.6% of the heat capacity. Half is carried by phonons that are faster than 2.3 km/s, and half by those that live longer than 0.92 ps. These medians follow whichever modes still carry the heat, so more scattering can raise them.", "By frequency, in steps of 50 cm⁻¹ from zero, the shares of the heat are 36, 30, 11, 6, 2, 4 and 6%, with 5% above 350. By branch, counted from the lowest at each wavevector, they are 14, 33, 30, 3, 3 and 17%.", "These are the 8 modes with the largest shares of the heat on this mesh of 9,261 wavevectors, each with its number of equivalent wavevectors, its frequency, speed and lifetime, and their joint share: branch 3 at q = (1/21, 1/21, 1/21), ×8, 22 cm⁻¹, 4.5 km/s, 34 ps, 8.1%; branch 1 at q = (2/21, 0, 0), ×6, 14 cm⁻¹, 2.3 km/s, 64 ps, 2.8%; branch 2 at q = (2/21, 0, 0), ×6, 14 cm⁻¹, 2.3 km/s, 64 ps, 2.8%; branch 3 at q = (2/21, 2/21, 0), ×12, 36 cm⁻¹, 4.4 km/s, 9.0 ps, 2.3%; branch 2 at q = (2/21, 2/21, 0), ×12, 19 cm⁻¹, 2.3 km/s, 29 ps, 2.1%; branch 3 at q = (1/7, 1/21, 1/21), ×24, 42 cm⁻¹, 4.3 km/s, 4.1 ps, 1.9%; branch 2 at q = (4/21, 2/21, 0), ×24, 30 cm⁻¹, 2.2 km/s, 14 ps, 1.5%; branch 3 at q = (2/21, 0, 0), ×6, 26 cm⁻¹, 4.5 km/s, 6.6 ps, 1.1%. The modes nearest Γ also stand for the longer waves that the mesh misses, so their shares, and those of the lowest frequencies, depend on the mesh. The four-phonon rates are sampled at random, so the lifetime and share of a mode that is scattered mostly that way can be far off.", "It would be 46% higher without four-phonon scattering, the same with one isotope of each element, and 2% lower by relaxation times, which treat every collision as resisting the flow. Tunnelling between modes gives 19% of it, or 0.31 W/(m K), which is left out of the shares of the heat above. Tunnelling isn't calculated again for any figure in grains, with one isotope or without four-phonon scattering. Our own correction for the longest sound waves, which phono3py's mesh samples poorly, gives 6% of the conductivity. In grains of 100 nm, whose walls scatter every phonon, it is 1.43 W/(m K), or 88% as much.", "At 600 K its phonons are strongly damped. Heat then also shifts their frequencies, which is left out, and can change the value by a third or more.", "A separate calculation of its harmonic spectrum, by frozen waves, found no imaginary mode at its own wavevectors."]}, "run_times": {"this_property": ["Drawing of randomly displaced supercells: 1 s on 4 vCPUs (AMD EPYC).", "r²SCAN single point, 76 runs: from 4 s (16 atoms, 8 k-points) to 42 s (32 atoms, 12 k-points) on 4 vCPUs, summing to 13 min.", "r²SCAN DFPT permittivity and Born charges with their ground state (2 atoms, 7×7×7 k-mesh): 3 s on 4 vCPUs (Intel Xeon).", "phono3py and FourPhonon, phonon Boltzmann transport with three-phonon scattering and randomly sampled four-phonon processes, after a fit of force constants to given forces (2 atoms, 9,261 three-phonon q-points): 96 s on 16 vCPUs (Intel Xeon).", "Together these used 77 vCPU-minutes."]}}